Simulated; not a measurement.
{"formula": "Pd2Au8Zn", "space_group": "C2/m", "property": "Bader charges", "method": {"name": "r²SCAN, with Bader's analysis of the density", "program": "our DFT code", "known_error": "In our tests on over 100 crystals, our DFT code's and VASP's mean charges of an element differed by 0.01 e in the median, and by about 0.3 e at most, in perchlorates, where our DFT code's match a calculation with all the electrons."}, "notes": ["A Bader charge is not an oxidation state: in a salt it's usually smaller, and in an alloy it also counts how the atoms share the space.", "Our own script averages the atoms' charges, and gives any maximum of the density on a bond between two like atoms of a non-metal or metalloid to those atoms.", "Electrons between the atoms, as in an electride, count as an atom's unless the density has a maximum there.", "The values leave out spin–orbit coupling."], "values": {"mean_charges_e": {"Pd": 0.06, "Au": -0.11, "Zn": 0.74}, "mean_basin_volumes_Å3": {"Pd": 15.3, "Au": 17.7, "Zn": 11.3}}, "structure": {"cell": {"a": 14.488, "b": 4.106, "c": 6.424, "beta": 106.16}, "sites": [["Pd", "4i", 0.2744, 0, 0.364], ["Au", "4i", 0.0927, 0, 0.4476], ["Au", "4i", 0.1798, 0, 0.9107], ["Au", "4i", 0.3627, 0, 0.8157], ["Au", "4i", 0.4549, 0, 0.268], ["Zn", "2a", 0, 0, 0]], "relaxed_in": "r²SCAN", "starting_structure": "a calculated one from the Alexandria database"}, "ground_state": {"method": "r²SCAN", "program": "our DFT code", "energy_above_hull_meV_per_atom": 36, "magnetic_order": "none"}, "run_times": {"this_property": ["Our DFT code, r²SCAN single point with Bader charges (11 atoms, 540 k-points): 18 s on 16 vCPUs (AMD EPYC)."]}}